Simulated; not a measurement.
{"property": "formation energy and charge levels of a defect in a 2D semiconductor or insulator", "host": "monolayer ZrNCl (β)", "formula": "ZrNCl", "defect": "C on a site of N", "symbol": "C_N", "series": ["Atoms on a site of N, in monolayer ZrNCl, with what is put in changing", "Monolayers with C on the site of an anion, with the host changing"], "method": "Plane-wave PAW DFT in our DFT code, on a free-standing monolayer that repeats only in its plane, with no symmetry and no vibrations. r²SCAN+rVV10 made 61 rough relaxations in a cell of 72 sites at one k-point, from different sites, remade bonds, random moves and net spins, and from the lowest neutral shapes among 120 relaxations in the learned potential PET-MAD and in another. r²SCAN+rVV10 relaxed the lowest few at each charge in the main cell of 162 sites at Γ, and HSE06, which has no dispersion here, relaxed the lowest few of those, and each charge's shape at the next. r²SCAN+rVV10 also tried HSE06's lowest. rev-vdW-DF2 relaxed only r²SCAN+rVV10's lowest, or failing that HSE06's. Each of these three functionals has its own lattice, which is held. Forces were brought under 0.025 eV/Å. The charges from −2 to +2 were tried. The screened hybrid is a single point on HSE06's structure. It is r²SCAN with a share of exact exchange that follows the sheet's calculated screening, from 16% at short range to 100% at long range. Spin–orbit coupling is only in the values that name it, which are single points with any moment along the normal. Each listed charge's lowest state in the main cell was tested by our DFT code's search for lower electronic states. A charged cell is corrected to a lone defect by our own form of the dielectric-slab correction (after Komsa and others, Phys. Rev. X 4, 031044), with r²SCAN+rVV10's static polarisabilities and the far atoms' potentials.", "lab_check_and_known_error": "This kind missed its lab check for levels, sites and ionisation energies, and passed it for the type of doping. The levels were measured by tunnelling in Mo and W dichalcogenides on substrates, while these sheets are free, and are themselves uncertain by 0.1 to 0.35 eV. With spin–orbit shifts added, HSE06's one-electron levels missed 21 measured depths by 0.30 eV on average (14% of the gap, against a mark of 10%), mostly by being shallower, and ordered 87% of clearly different pairs rightly. Its charge transition levels missed 12 by 0.29 eV (15%), the screened hybrid's by 0.27 (14%), and both ordered only 55% rightly. HSE06 had the measured type of doping in 24 of 26 cases, and the site, shape or spin in 10 of 14, some of them measured on thicker crystals, and two hosts' ionisation energies missed by 3% on average. Before doubtful measurements were set aside those were 25 of 29, 10 of 15 and, for three hosts, 6%. No formation energy was checked against a measurement. In r²SCAN+rVV10, and mostly in Mo and W dichalcogenides, a cell about twice as large moved formation energies and levels by 0.02 eV on average (under 1% of the mean energy or gap), though a shallow carrier's can move by 0.2. In that functional VASP repeated 49 formation energies to 0.02 eV on average (0.7% of their mean size), and 99 levels to under 0.01 eV (0.3% of the gap). In 59 cases from across this kind, a search with three times the starts found an HSE06 state that was over 0.1 eV lower (4% of a typical gap) at 10 of 195 charges, by up to 0.85 eV, though at none in a Mo or W dichalcogenide.", "definitions": "A defect counts as named while its guests stay near their sites and no other atom leaves its own by most of a bond. Other defects of the same atoms, such as swaps, weren't searched in full. Charge transition levels are thermodynamic, between the lowest shapes and spins found at each charge, and include the weakly screened energy of charging a sheet in vacuum. Of the band gaps, only the screened hybrid's and G₀W₀'s have that energy too, so a level just beyond another method's edge (a negative depth) can be inside a free sheet's gap. The screened hybrid's depths can be a few tenths of an eV too large, as its gap is mostly wider than G₀W₀'s and lacks spin–orbit coupling. A substrate or a dielectric would narrow the gap, and make donors and acceptors shallower. A carrier spreads over the cell if its mean weight on the outer half of the atoms is over 60% of that on all. A charge that is only such a carrier isn't counted, and a method that doesn't hold a charge has no value for its levels. A defect that is positive at mid-gap acts as a donor, and one that is negative as an acceptor, while a neutral one may still be a deep trap. There two charges are given where a level lies within 0.1 eV, and a neutral defect's spread carrier counts as given up. The screening length is 2π times the in-plane polarisability. One-electron levels are Kohn–Sham eigenvalues above that method's valence band, aligned by the far atoms with no charge correction. They're among the ten bands on either side of the last filled one, less those that spread over the cell. Without spin or spin–orbit coupling each holds two electrons. HSE06's solid reservoirs have r²SCAN+rVV10's cells, which are scaled to its own minimum unless they hold layers, chains or molecules. In a limit that is rich in one of the host's elements, the monolayer sets the other's, and no further compound is considered. A method in which the monolayer is unstable against its elements has no such limits. Heights count from the bent sheet, and nearest atoms are in Å from the defect's middle, with z along the normal. Moments are Hirshfeld's. A small v is a vacancy.", "notes": ["At the charge -2, r²SCAN+rVV10 didn't hold a further electron at the defect.", "The charge +3 wasn't tried, and may be stable too."], "host_values": {"lattice_constants_Å": {"HSE06": [3.604], "r²SCAN+rVV10": [3.604], "rev-vdW-DF2": [3.609]}, "bonds_in_HSE06_Å": {"Zr–N": [2.13, 2.15], "Zr–Cl": [2.75]}, "band_gap_eV": {"HSE06": 2.89, "screened hybrid": 3.88, "r²SCAN+rVV10": 2.19, "rev-vdW-DF2": 1.91, "r²SCAN+rVV10 with spin–orbit coupling": 2.19, "G₀W₀ from r²SCAN, on HSE06's structure": 3.54}, "valence_band_from_the_vacuum_eV": {"HSE06": -7.43, "screened hybrid": -7.97, "r²SCAN+rVV10": -6.95, "rev-vdW-DF2": -6.88, "r²SCAN+rVV10 with spin–orbit coupling": -6.95}, "static_screening_length_in_r²SCAN+rVV10_Å": 63.2, "carriers_trapped_by_the_perfect_sheet": {"about": "In the same cells and methods, the sheet with no defect was searched for a pair of holes or of electrons that traps itself, from joined atoms and broken bonds, and in HSE06 for a single carrier, from a few distortions. A positive depth means that they are lower trapped than in the band, and a negative one that the state is metastable. No barrier to trapping was calculated, and none of this was checked against a measurement.", "states": [{"carriers": "two holes", "structure_in_HSE06": "Of the host's atoms, these have drawn together: N–N from 2.69 to 1.55 Å.", "transition": "(+2/0)", "above_the_valence_band_eV": {"HSE06": -0.13, "screened hybrid": 0.3, "r²SCAN+rVV10": -0.67}}]}, "formation_energy_eV_per_formula_unit": {"HSE06": -5.98, "r²SCAN+rVV10": -6.49, "rev-vdW-DF2": -5.94}}, "formation_energy_when_neutral_eV": {"from graphite and N₂ gas": {"HSE06": 4.29, "r²SCAN+rVV10": 4.37, "rev-vdW-DF2": 4.22}}, "charge_with_the_Fermi_level_at_mid_gap": {"HSE06": "+1 or -1", "screened hybrid": "+1 or -1", "r²SCAN+rVV10": "-1", "rev-vdW-DF2": "-1"}, "charges_stable_within_the_gap": {"HSE06": [2, 1, -1], "screened hybrid": [2, 1, -1]}, "charge_transition_levels": [{"transition": "(+2/+1)", "from_the_vacuum_eV": {"HSE06": -6.7, "screened hybrid": -6.71, "r²SCAN+rVV10": -6.7, "rev-vdW-DF2": -6.84, "r²SCAN+rVV10 with spin–orbit coupling": -6.7}, "above_the_valence_band_eV": {"HSE06": 0.73, "screened hybrid": 1.26, "r²SCAN+rVV10": 0.25, "rev-vdW-DF2": 0.04, "r²SCAN+rVV10 with spin–orbit coupling": 0.25}, "below_the_conduction_band_eV": {"HSE06": 2.16, "screened hybrid": 2.62, "r²SCAN+rVV10": 1.94, "rev-vdW-DF2": 1.87, "r²SCAN+rVV10 with spin–orbit coupling": 1.94}}, {"transition": "(+1/0)", "from_the_vacuum_eV": {"HSE06": -5.84, "screened hybrid": -6.04, "r²SCAN+rVV10": -6.01, "rev-vdW-DF2": -6.0, "r²SCAN+rVV10 with spin–orbit coupling": -6.01}, "above_the_valence_band_eV": {"HSE06": 1.59, "screened hybrid": 1.93, "r²SCAN+rVV10": 0.93, "rev-vdW-DF2": 0.88, "r²SCAN+rVV10 with spin–orbit coupling": 0.93}, "below_the_conduction_band_eV": {"HSE06": 1.3, "screened hybrid": 1.95, "r²SCAN+rVV10": 1.26, "rev-vdW-DF2": 1.03, "r²SCAN+rVV10 with spin–orbit coupling": 1.26}, "notes_on_the_results": {"caution": ["In HSE06 the charge 0 is never the lowest (negative U)."]}}, {"transition": "(0/-1)", "from_the_vacuum_eV": {"HSE06": -6.08, "screened hybrid": -6.08, "r²SCAN+rVV10": -6.02, "rev-vdW-DF2": -6.13, "r²SCAN+rVV10 with spin–orbit coupling": -6.02}, "above_the_valence_band_eV": {"HSE06": 1.35, "screened hybrid": 1.89, "r²SCAN+rVV10": 0.93, "rev-vdW-DF2": 0.75, "r²SCAN+rVV10 with spin–orbit coupling": 0.93}, "below_the_conduction_band_eV": {"HSE06": 1.54, "screened hybrid": 1.99, "r²SCAN+rVV10": 1.26, "rev-vdW-DF2": 1.16, "r²SCAN+rVV10 with spin–orbit coupling": 1.26}, "notes_on_the_results": {"caution": ["In HSE06 the charge 0 is never the lowest (negative U)."]}}, {"transition": "(+1/-1)", "from_the_vacuum_eV": {"HSE06": -5.96, "screened hybrid": -6.06, "r²SCAN+rVV10": -6.02, "rev-vdW-DF2": -6.06, "r²SCAN+rVV10 with spin–orbit coupling": -6.01}, "above_the_valence_band_eV": {"HSE06": 1.47, "screened hybrid": 1.91, "r²SCAN+rVV10": 0.93, "rev-vdW-DF2": 0.82, "r²SCAN+rVV10 with spin–orbit coupling": 0.93}, "below_the_conduction_band_eV": {"HSE06": 1.42, "screened hybrid": 1.97, "r²SCAN+rVV10": 1.26, "rev-vdW-DF2": 1.1, "r²SCAN+rVV10 with spin–orbit coupling": 1.26}}], "agreement_of_the_methods": "HSE06, r²SCAN+rVV10 and rev-vdW-DF2 agree on the sign of the formation energy from the elements, and span 0.15 eV, or 3% of the largest. HSE06, screened hybrid, r²SCAN+rVV10 and rev-vdW-DF2 agree on its charge at mid-gap, though a level lies close to there. From the vacuum, the 4 functionals' (+2/+1) levels span 0.14 eV, or 5% of HSE06's gap. From the vacuum, the 4 functionals' (+1/0) levels span 0.20 eV, or 7% of HSE06's gap. From the vacuum, the 4 functionals' (0/-1) levels span 0.11 eV, or 4% of HSE06's gap. From the vacuum, the 4 functionals' (+1/-1) levels span 0.10 eV, or 3% of HSE06's gap.", "states": [{"charge": 2, "method": "HSE06", "net_spin_μB": 1, "structure": "One C lies 0.42 Å inwards and 0.51 Å sideways from a site of N, with 1 N at 1.41 Å and 4 Zr at 2.17, 2.22 and 2.49 (×2) Å. From it, that site's other neighbours are 2 N at 2.75 Å and 1 Cl at 3.42 Å.", "largest_moments_μB": ["C 0.36", "N 0.22", "Zr 0.09", "Zr 0.09"], "Bader_charges_e": ["C -0.73"], "one_electron_levels_in_the_gap_eV": {"HSE06": ["0.41: up, filled, 37% on N, 35% on C, 21% on Zr, 7% on Cl", "0.04: down, filled, 36% on N, 25% on C, 25% on Zr, 15% on Cl", "2.25: down, empty, 32% on C, 32% on Zr, 28% on N, 7% on Cl"], "r²SCAN+rVV10 with spin–orbit coupling": ["0.30: filled", "1.43: empty"]}, "charge_correction_eV": 3.46, "nearest_atoms": ["C 0.00 0.00 0.43", "N 0.93 -0.54 -0.48", "Zr -0.41 2.34 1.16", "Zr -2.23 -0.82 1.16", "Zr 1.54 -0.89 1.67", "Zr -0.62 0.35 -1.68", "N -0.47 2.33 -0.96", "N -2.25 -0.76 -0.96", "Cl -2.05 1.18 2.89", "Cl 1.32 1.32 3.13", "Cl -0.48 -1.80 3.13", "N 3.17 0.21 0.94", "N 1.40 -2.85 0.94", "Zr 1.33 -2.88 -1.17", "Zr 3.16 0.29 -1.17", "N 1.35 3.36 0.80", "N -2.24 -2.85 0.80", "N -2.21 3.36 0.78", "N -4.02 0.23 0.78", "Cl 1.42 1.25 -3.13", "Cl -0.37 -1.86 -3.13", "Zr 3.17 2.34 1.34", "Zr -0.45 -3.92 1.34", "Zr 1.37 3.39 -1.35", "Zr -2.25 -2.88 -1.35", "N 3.16 2.31 -0.81", "N -0.42 -3.89 -0.81", "Zr -4.03 2.33 1.23"]}, {"charge": 1, "method": "HSE06", "net_spin_μB": 0, "structure": "One C lies 0.36 Å inwards and 0.47 Å sideways from a site of N, with 1 N at 1.56 Å and 4 Zr at 2.11, 2.22 and 2.39 (×2) Å. From it, that site's other neighbours are 2 N at 2.78 Å and 1 Cl at 3.36 Å.", "Bader_charges_e": ["C -1.18"], "one_electron_levels_in_the_gap_eV": {"HSE06": ["0.80: filled, 36% on C, 33% on N, 24% on Zr, 6% on Cl"], "r²SCAN+rVV10 with spin–orbit coupling": ["0.71 (×2): filled"]}, "charge_correction_eV": 0.87, "nearest_atoms": ["C 0.00 0.00 0.48", "N 1.03 -0.59 -0.53", "Zr -2.13 -0.84 1.14", "Zr -0.34 2.27 1.14", "Zr 1.51 -0.87 1.68", "Zr -0.54 0.31 -1.65", "Cl -2.02 1.16 2.90", "N -2.22 -0.79 -0.99", "N -0.42 2.32 -0.99", "Cl 1.36 1.32 3.18", "Cl -0.46 -1.84 3.18", "N 1.42 -2.86 0.97", "N 3.19 0.21 0.97", "Zr 1.34 -2.84 -1.15", "Zr 3.13 0.26 -1.15", "N -2.18 3.33 0.76", "N -3.97 0.22 0.76", "N 1.39 3.34 0.80", "N -2.20 -2.87 0.80", "Zr -0.41 -3.93 1.35", "Zr 3.20 2.32 1.35", "Zr -2.22 -2.90 -1.36", "Zr 1.40 3.37 -1.36", "Cl -0.34 -1.88 -3.15", "Cl 1.46 1.24 -3.15", "N -0.39 -3.91 -0.81", "N 3.19 2.29 -0.81", "Zr -3.98 2.30 1.21"], "next_states_found": [{"higher_by_eV": {"HSE06": 1.2}, "net_spin_μB": 0, "structure": "One C lies 0.22 Å outwards from a site of N, with 4 Zr at 2.19 (×3) and 2.67 Å. From it, that site's other neighbours are 3 N at 2.70 (×2) and 2.72 Å and 1 Cl at 2.92 Å."}]}, {"charge": 0, "method": "HSE06", "net_spin_μB": 1, "structure": "One C lies 0.09 Å outwards from a site of N, with 4 Zr at 2.18 (×3) and 2.25 Å. From it, that site's other neighbours are 3 N at 2.73 Å and 1 Cl at 3.01 Å.", "largest_moments_μB": ["C 0.46", "Zr 0.13"], "Bader_charges_e": ["C -1.54"], "one_electron_levels_in_the_gap_eV": {"HSE06": ["0.06: up, filled, 58% on N, 19% on Cl, 13% on C, 10% on Zr", "0.05 (×2): down, filled, 42% on N, 31% on C, 20% on Zr, 7% on Cl", "1.74: down, empty, 40% on C, 28% on Zr, 16% on N, 15% on Cl"], "r²SCAN+rVV10 with spin–orbit coupling": ["0.02: filled", "1.02: empty"]}, "nearest_atoms": ["C 0.00 0.00 0.95", "Zr 0.00 0.00 -1.30", "Zr -1.86 -1.07 1.34", "Zr 1.86 -1.07 1.34", "Zr 0.00 2.15 1.33", "N -1.79 -1.03 -0.83", "N 1.80 -1.04 -0.83", "N 0.00 2.08 -0.83", "Cl 1.80 1.04 3.12", "Cl -1.81 1.04 3.12", "Cl 0.00 -2.09 3.12", "N 3.63 0.00 0.86", "N 1.82 3.14 0.86", "N -1.81 -3.14 0.86", "N -1.82 3.14 0.86", "N 1.81 -3.15 0.86", "N -3.63 0.00 0.86", "Zr 0.00 -4.16 1.31", "Zr -3.61 2.08 1.31", "Zr 3.61 2.08 1.31", "Zr -1.80 -3.12 -1.28", "Zr 1.80 -3.12 -1.28", "Zr 3.61 0.00 -1.28", "Zr -3.61 0.00 -1.28", "Zr -1.80 3.13 -1.28", "Zr 1.80 3.13 -1.28"], "next_states_found": [{"higher_by_eV": {"HSE06": 0.88}, "net_spin_μB": 1, "structure": "One C lies 0.37 Å inwards and 0.47 Å sideways from a site of N, with 1 N at 1.56 Å and 4 Zr at 2.11, 2.21 and 2.38 (×2) Å. From it, that site's other neighbours are 2 N at 2.79 Å and 1 Cl at 3.37 Å."}]}, {"charge": -1, "method": "HSE06", "net_spin_μB": 0, "structure": "One C lies on a site of N, with 4 Zr at 2.13 Å. From it, that site's other neighbours are 3 N at 2.74 Å and 1 Cl at 3.11 Å.", "Bader_charges_e": ["C -1.82"], "one_electron_levels_in_the_gap_eV": {"HSE06": ["0.16 (×2): filled, 44% on N, 28% on C, 21% on Zr, 6% on Cl", "0.50: filled, 35% on C, 26% on N, 21% on Zr, 18% on Cl"], "r²SCAN+rVV10 with spin–orbit coupling": ["0.11 (×4): filled", "0.42 (×2): filled"]}, "charge_correction_eV": 0.87, "nearest_atoms": ["C 0.00 0.00 0.87", "Zr 0.00 0.00 -1.26", "Zr -1.80 -1.04 1.31", "Zr 1.80 -1.04 1.31", "Zr 0.00 2.08 1.31", "N 0.00 2.12 -0.87", "N -1.84 -1.06 -0.87", "N 1.84 -1.06 -0.87", "Cl 0.00 -2.14 3.13", "Cl -1.85 1.07 3.13", "Cl 1.85 1.07 3.13", "N -1.82 3.14 0.85", "N 1.81 -3.15 0.85", "N 3.63 0.01 0.85", "N 1.82 3.14 0.85", "N -1.81 -3.15 0.85", "N -3.63 0.01 0.85", "Zr -3.60 2.08 1.30", "Zr 3.60 2.08 1.30", "Zr 0.00 -4.16 1.30", "Zr -1.80 3.12 -1.29", "Zr 1.81 -3.12 -1.29", "Zr 3.60 0.00 -1.29", "Zr 1.80 3.12 -1.29", "Zr -1.81 -3.12 -1.29", "Zr -3.60 0.00 -1.29"]}], "lowest_neutral_shapes_of_the_search": [{"method": "r²SCAN+rVV10, roughly, in the small cell", "above_the_lowest_eV": 0.0, "net_spin_μB": 1, "structure": "One C lies 0.07 Å outwards from a site of N, with 4 Zr at 2.18 (×3) and 2.26 Å. From it, that site's other neighbours are 3 N at 2.73 Å and 1 Cl at 3.03 Å."}, {"method": "r²SCAN+rVV10, roughly, in the small cell", "above_the_lowest_eV": 1.19, "net_spin_μB": 1, "structure": "One C lies 0.41 Å inwards and 0.49 Å sideways from a site of N, with 1 N at 1.58 Å and 4 Zr at 2.12, 2.18 and 2.38 (×2) Å. From it, that site's other neighbours are 2 N at 2.83 Å and 1 Cl at 3.45 Å."}], "run_times": ["r²SCAN+rVV10 single point in our DFT code (72 atoms): 18 s on 4 vCPUs (AMD EPYC).", "r²SCAN+rVV10 rough relaxations of the search, up to eight in turn, in our DFT code, 13 runs (72 atoms): 61 to 2,107 s each on 4 vCPUs (AMD EPYC, Intel Xeon).", "relaxations with a learned potential, and not DFT (72 atoms): 10 s on one shared H100.", "relaxations with the learned potential PET-MAD, and not DFT (72 atoms): 214 s on 16 vCPUs (AMD EPYC).", "r²SCAN+rVV10 single point in our DFT code, 6 runs (162 atoms): 46 to 349 s each on 16 vCPUs (AMD EPYC, Intel Xeon).", "r²SCAN+rVV10 relaxation in our DFT code, 8 runs (162 atoms): 78 to 454 s each on 16 vCPUs (AMD EPYC, Intel Xeon).", "HSE06 single point in our DFT code (162 atoms): 19 s on one H200.", "HSE06 relaxation in our DFT code, 10 runs (162 atoms): 15 to 34 s each on one H100.", "HSE06 search for a lower electronic state in our DFT code, 4 runs (162 atoms): 44 to 63 s each on one H100.", "r²SCAN+rVV10 search for a lower electronic state in our DFT code, 4 runs (162 atoms): 155 to 1,281 s each on 16 vCPUs (AMD EPYC, Intel Xeon).", "screened hybrid single point in our DFT code (162 atoms): 34 s on one H200.", "screened hybrid single point with a search for a lower electronic state in our DFT code, 4 runs (162 atoms): 61 to 129 s each on one H100.", "rev-vdW-DF2 single point in our DFT code (162 atoms): 36 s on 16 vCPUs (AMD EPYC).", "rev-vdW-DF2 relaxation with a search for a lower electronic state in our DFT code, 4 runs (162 atoms): 83 to 304 s each on 16 vCPUs (AMD EPYC, Intel Xeon).", "r²SCAN+rVV10 spin–orbit single point in our DFT code (162 atoms): 17 s on one H200.", "r²SCAN+rVV10 spin–orbit single point with a search for a lower electronic state in our DFT code, 4 runs (162 atoms): 26 to 56 s each on one H100."]}